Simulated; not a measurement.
{"formula": "Y4SiAsS2", "space_group": "P2/m", "property": "relaxed structure and formation energy", "method": {"name": "r²SCAN", "program": "dft", "known_error": "On compounds other than oxides and halides in our tests, it missed measured formation enthalpies by 0.06 eV per atom and volumes by 1.6% on average. Its competing phases and elements may have used any of our builds. Put on one zero, their energies agreed within 0.13 meV per atom in nine of ten, but about one magnetic run in fifty ended in another state."}, "notes": ["A learned potential took the relaxation's first steps, and DFT finished it. No distortion of lower symmetry was looked for, except any that an order of spins or orbitals brings, so the crystal may be unstable against one.", "The hull is built from a list of measured and predicted phases of these elements, in the same method. Most of those were relaxed by a learned potential and then loosely by DFT, which in a few left the potential's cell as it was.", "In our tests the cohesive energies of 22 transition metals missed by 0.4 eV per atom on average, and a compound carries its elements' errors in proportion.", "The states at the Fermi level are averaged over about 0.1 eV.", "A label such as Y1 counts that element's sites, in the structure's order.", "The formation energy is relative to hcp Y (ferromagnetic in r²SCAN, unlike the real metal; the moments lower that metal by about 40 meV per Y atom), diamond Si, black As (not its usual form) and orthorhombic S₈.", "Our list of phases has no other structure of this formula, so none was compared."], "structure": {"cell": {"a": 6.969, "b": 4.039, "c": 7.003, "beta": 109.53}, "sites": [["Y", "2m", 0.2461, 0, 0.7529], ["Y", "2n", 0.2459, 0.5, 0.2457], ["Si", "1a", 0, 0, 0], ["As", "1f", 0, 0.5, 0.5], ["S", "1e", 0.5, 0.5, 0], ["S", "1g", 0.5, 0, 0.5]], "relaxed_in": "r²SCAN", "before_relaxation": {"source": "a calculated one from the Alexandria database", "space_group": "P2/m", "cell": {"a": 6.976, "b": 4.04, "c": 7.009, "beta": 109.47}, "sites": [["Y", "2m", 0.2473, 0, 0.7532], ["Y", "2n", 0.2468, 0.5, 0.2458], ["Si", "1a", 0, 0, 0], ["As", "1f", 0, 0.5, 0.5], ["S", "1e", 0.5, 0.5, 0], ["S", "1g", 0.5, 0, 0.5]]}}, "values": {"formation_energy_eV_per_atom": -1.852, "energy_above_hull_meV_per_atom": 18, "cohesive_energy_eV_per_atom": 5.59, "band_gap_eV": 0.0, "states_at_fermi_level_per_eV_per_atom": 0.21, "unenhanced_sommerfeld_coefficient_mJ_per_K2_per_mol_of_atoms": 0.5, "density_g_per_cm3": 4.67, "volume_Å3_per_atom": 23.22, "magnetic_order": "none", "dimensions_of_bonding": 3, "is_polar": false, "nearest_neighbours_Å": {"Y–Si": 2.81, "Y–As": 2.85, "Y–S": 2.85}, "neighbours": {"Y1": "1 Si at 2.81 Å, 2 As at 2.85 Å and 3 S (2 at 2.86 and 1 at 2.89 Å)", "Y2": "2 Si at 2.83 Å, 3 S (1 at 2.85 and 2 at 2.88 Å) and 1 As at 2.85 Å", "Si": "6 Y (2 at 2.81 and 4 at 2.83 Å) [octahedron]", "As": "6 Y at 2.85 Å", "S1": "6 Y (2 at 2.85 and 4 at 2.86 Å)", "S2": "6 Y (4 at 2.88 and 2 at 2.89 Å)"}, "shortest_distances_of_other_pairs_Å": {"Y–Y": 3.96}, "lowest_mixture_of_other_formulas": [{"formula": "Y3SiS2", "space_group": "Immm", "share_of_atoms": 0.675, "formation_energy_eV_per_atom": -1.88, "structure_is_from": "the Materials Project"}, {"formula": "Y6As5S", "space_group": "C2/m", "share_of_atoms": 0.3, "formation_energy_eV_per_atom": -1.928, "structure_is_from": "Alexandria"}, {"formula": "YSi", "space_group": "Cmcm", "share_of_atoms": 0.025, "formation_energy_eV_per_atom": -0.9, "structure_is_from": "the Materials Project"}], "energy_above_that_mixture_meV_per_atom": 18}, "notes_on_the_results": {"notes": ["Through its 2 As and 3 S, Y1 shares edges with 8 Y, and corners with 9 Y (Y–As/S–Y 89 to 180°). Through its 1 As and 3 S, Y2 shares edges with 5 Y, and corners with 10 Y (Y–As/S–Y 89 to 180°). That count leaves out Si.", "No lower state came from starting with parallel spins."]}, "run_times": {"relaxation_and_ground_state": ["The learned potential PET-MAD, first guess at the structure, which DFT may not use (8 atoms): 14 s on 4 vCPUs (AMD EPYC).", "r²SCAN single point, 4 runs (8 atoms): from 9 s (168 k-points, light settings) to 17 s (168 k-points, spin-polarised, light settings) on 4 vCPUs (AMD EPYC), summing to 53 s.", "r²SCAN single point (8 atoms, 432 k-points): 9 s on 16 vCPUs (AMD EPYC).", "r²SCAN relaxation (8 atoms, 224 k-points, 5 steps): 14 s on 16 vCPUs (AMD EPYC).", "r²SCAN single point with band energies (8 atoms, 240 k-points, bands at 298 k-points): 10 s on 16 vCPUs (AMD EPYC).", "Together these used 13 vCPU-minutes."]}}